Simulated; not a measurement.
{"formula": "Ba4TeSeS2", "space_group": "P2/m", "property": "spin–orbit splittings at the band edges", "method": {"name": "r²SCAN with spin–orbit coupling", "program": "dft", "known_error": "In our tests on 11 semiconductors with no atom heavier than tellurium, r²SCAN's split-off energies were typically 5% under the measured ones (in Carrier and Wei, arXiv:cond-mat/0403409), while its gaps are usually too narrow, and its spin splittings have had only one test against measurement (Sakano et al., arXiv:1205.3005)."}, "notes": ["The bands, and so the gap, were made self-consistent with spin–orbit coupling, with no atom moved.", "The crystal has an inversion, which with time reversal keeps every level twofold, so no band's spins are split.", "Coordinates of k are in the reciprocal axes of the conventional cell.", "The remaining notes are on the crystal's structure and ground state.", "The gap in r²SCAN+rVV10 is typically 20 to 30% too narrow, by our tests.", "With spin–orbit coupling a gap in r²SCAN+rVV10 is usually too narrow, so it needn't be nearer the real one than the gap without."], "caution": "Some of these results are doubtful; see the notes after them.", "values": {"r²SCAN_gap_without_the_coupling_eV": 2.1, "r²SCAN_gap_with_the_coupling_eV": 1.94, "valence_top_at": "Γ", "conduction_bottom_at": "zone-boundary point k = (0.5, 0.5, −0.5)", "valence_spin_splitting_meV": 0, "valence_spin_splitting_coefficient_α_eV_Å": 0, "conduction_spin_splitting_meV": 0, "conduction_spin_splitting_coefficient_α_eV_Å": 0}, "structure": {"cell": {"a": 8.081, "b": 4.663, "c": 8.099, "beta": 109.42}, "sites": [["Ba", "2m", 0.2521, 0, 0.7372], ["Ba", "2n", 0.2626, 0.5, 0.2683], ["Te", "1a", 0, 0, 0], ["Se", "1e", 0.5, 0.5, 0], ["S", "1f", 0, 0.5, 0.5], ["S", "1g", 0.5, 0, 0.5]], "relaxed_in": "r²SCAN+rVV10", "starting_structure": "a calculated one from the Alexandria database"}, "ground_state": {"method": "r²SCAN+rVV10", "program": "dft", "energy_above_hull_meV_per_atom": 29, "magnetic_order": "none"}, "notes_on_the_results": {"notes": ["Without the coupling, the valence edge at Γ has three levels within 205 meV. With it, the second pair of levels there lies 144 meV lower than the first, and the third 413 meV lower. The closest fit to one threefold level has a split-off energy of 306 meV. That doesn't count as a value, since without the coupling another level lies only 151 meV beyond them, and may be among those pairs.", "Without the coupling, the conduction edge isn't a threefold level that lies clear of the other bands, so it gets no split-off energy."]}, "run_times": {"this_property": ["r²SCAN single point, 2 runs (8 atoms): 9 s (32 k-points) and 15 s (128 k-points) on 4 vCPUs (AMD EPYC).", "r²SCAN single point with band energies (8 atoms, 32 k-points, bands at 96 k-points): 8 s on 16 vCPUs (AMD EPYC).", "r²SCAN single point with band energies (8 atoms, 32 k-points, bands at 21 k-points): 13 s on 4 vCPUs (AMD EPYC).", "r²SCAN+SOC single point with band energies (8 atoms, 32 k-points, with a search for the band edges over many further k-points): 16 s on 16 vCPUs (AMD EPYC).", "Together these used 8.9 vCPU-minutes."]}}